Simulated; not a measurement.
{"formula": "AuPb3", "space_group": "I-42m", "property": "relaxed structure and formation energy", "method": {"name": "r²SCAN", "program": "dft", "known_error": "On alloys and other crystals with few anions or none in our tests, it missed measured formation enthalpies by 0.05 eV per atom and volumes by 1.5% on average. Its competing phases and elements may have used any of our builds. Put on one zero, their energies agreed within 0.13 meV per atom in nine of ten, but about one magnetic run in fifty ended in another state."}, "notes": ["A learned potential took the relaxation's first steps, and DFT finished it. No distortion of lower symmetry was looked for, except any that an order of spins or orbitals brings, so the crystal may be unstable against one.", "The hull is built from a list of measured and predicted phases of these elements, in the same method. Most of those were relaxed by a learned potential and then loosely by DFT, which in a few left the potential's cell as it was.", "In our tests the cohesive energies of 22 transition metals missed by 0.4 eV per atom on average, and a compound carries its elements' errors in proportion.", "Without spin–orbit coupling, which lowers free atoms of Tl, Pb, Bi and Po, the cohesive energy is too high.", "The states at the Fermi level are averaged over about 0.1 eV.", "A label such as Pb1 counts that element's sites, in the structure's order.", "The formation energy is relative to fcc Au and fcc Pb.", "Our list of phases has no other structure of this formula, so none was compared."], "structure": {"cell": {"a": 12.13, "c": 5.98}, "sites": [["Au", "8f", 0.2949, 0, 0], ["Pb", "8g", 0.3601, 0, 0.5], ["Pb", "8i", 0.0961, 0.0961, 0.255], ["Pb", "8i", 0.2006, 0.2006, 0.7724]], "relaxed_in": "r²SCAN", "before_relaxation": {"source": "a measured one from the Crystallography Open Database", "space_group": "I-42m", "cell": {"a": 11.959, "c": 5.877}, "sites": [["Au", "8f", 0.294, 0, 0], ["Pb", "8g", 0.36, 0, 0.5], ["Pb", "8i", 0.097, 0.097, 0.25], ["Pb", "8i", 0.2, 0.2, 0.75]]}}, "values": {"formation_energy_eV_per_atom": -0.065, "energy_above_hull_meV_per_atom": 1, "cohesive_energy_eV_per_atom": 3.03, "band_gap_eV": 0.0, "states_at_fermi_level_per_eV_per_atom": 0.45, "unenhanced_sommerfeld_coefficient_mJ_per_K2_per_mol_of_atoms": 1.05, "density_g_per_cm3": 12.36, "volume_Å3_per_atom": 27.5, "magnetic_order": "none", "formation_energy_with_spin_orbit_eV_per_atom": -0.045, "band_gap_with_spin_orbit_eV": 0.0, "states_at_fermi_level_with_spin_orbit_per_eV_per_atom": 0.45, "dimensions_of_bonding": 3, "is_polar": false, "nearest_neighbours_Å": {"Au–Pb": 3.01}, "neighbours": {"Au": "8 Pb (4 at 3.01, 2 at 3.08 and 2 at 3.09 Å)", "Pb1": "4 Au (2 at 3.01 and 2 at 3.09 Å) and 5 Pb (1 at 3.39, 2 at 3.51 and 2 at 3.71 Å)", "Pb2": "2 Au at 3.08 Å and 12 Pb at 3.30 to 3.84 Å", "Pb3": "2 Au at 3.01 Å (114° apart) and 9 Pb at 3.40 to 3.82 Å"}, "lowest_mixture_of_other_formulas": [{"formula": "AuPb4", "space_group": "P4/nbm", "share_of_atoms": 0.625, "formation_energy_eV_per_atom": -0.056, "structure_is_from": "Alexandria"}, {"formula": "AuPb2", "space_group": "I4/mcm", "share_of_atoms": 0.375, "formation_energy_eV_per_atom": -0.083, "structure_is_from": "the Materials Project"}], "energy_above_that_mixture_meV_per_atom": 1}, "measured": ["Measured at an unlisted temperature: a = 11.959 Å and c = 5.877 Å (Wang and Giessen, Metallurgical Transactions 2, 2195, 1971; COD 1510273). The relaxed volume is 4.7% larger. In the measured cell, the relaxed fractional coordinates put every atom within 0.14 Å of its measured place.", "The measured enthalpy of formation is −0.0166 eV per atom, at 298 K, by solution calorimetry in liquid lead, taken here to be of the form with space group I-42m (Bouhajib et al., Journal of Alloys and Compounds, 1999).", "The measured superconducting critical temperature is 4.42 K (quoted by Subotić et al., MRS Advances, 2022).", "A measured enthalpy of formation is usually for about 298 K, and from the elements in their standard states. It includes zero-point motion and the heat that the compound and its elements take up from 0 K, which a calculated formation energy leaves out.", "Measured: band gap 0 eV (tetragonal, a metal, no gap).", "Measured: density 12.8 g/cm³ (tetragonal).", "Measured: formation enthalpy -6.41 kJ/mol, or -0.0166 eV per atom (at 298 K, by solution calorimetry in liquid lead).", "Measured: formation enthalpy -6.399 kJ/mol, or -0.01658 eV/atom (298 K, drop solution calorimetry in liquid lead).", "Measured: formation enthalpy -6.41 kJ/mol (at 298 K, by solution calorimetry in liquid lead).", "Measured: volume 26.27 Å³/atom (diffraction)."], "notes_on_the_results": {"notes": ["The values with spin–orbit coupling rest on a further run, with no atom moved. All the others leave it out. In our tests on four compounds of Pb, formation energies lay 0.12 eV per atom below measured enthalpies on average without the coupling, and 0.03 below with it. The coupling's change in the states at the Fermi level is only rough, above all near a band's edge, since its tetrahedra aren't corrected for the bands' curvature.", "The relaxed crystal is itself among the listed phases, one from the Materials Project, and the Materials Project or the COD lists a sample in its space group.", "No moments survive from a start with parallel spins."]}, "run_times": {"relaxation_and_ground_state": ["r²SCAN single point, 4 runs (16 atoms): from 26 s (81 k-points, light settings) to 60 s (192 k-points) on 4 vCPUs (Intel Xeon), summing to 2.7 min.", "r²SCAN relaxation (16 atoms, 81 k-points, 5 steps): 76 s on 4 vCPUs (Intel Xeon 6975P-C).", "r²SCAN relaxation (16 atoms, 192 k-points, 5 steps): 20 s on 16 vCPUs (AMD EPYC).", "r²SCAN single point with band energies (16 atoms, 160 k-points, bands at 82 k-points): 83 s on 4 vCPUs (AMD EPYC 9R45).", "r²SCAN single point with density of states (16 atoms, 45 k-points, 360-point k-mesh for the density of states): 64 s on 4 vCPUs (Intel Xeon 6975P-C).", "r²SCAN+SOC single point with density of states (16 atoms, 45 k-points, 360-point k-mesh for the density of states): 2.5 min on 4 vCPUs (Intel Xeon Gold 6455B).", "Together these used 41 vCPU-minutes."]}}